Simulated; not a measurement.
{"formula": "LiMgVO4", "space_group": "Cmcm", "property": "elastic stiffness", "method": {"name": "r²SCAN, from the stresses under strains of about 1% with the atoms relaxed, at 0 K", "program": "dft", "known_error": "In our tests of r²SCAN on semiconductors and insulators without moments, the bulk modulus was typically 6% from the measured one (167 crystals), and the shear modulus 4%, mostly too high (57)."}, "notes": ["The constants are the independent ones, in Voigt's notation, with x along a and y in the plane of a and b.", "The first three moduli are a polycrystal's, as Hill's means of Reuss's and Voigt's bounds, and they give the sound speeds and the Debye temperature. The hydrostatic bulk modulus is a single crystal's, in the limit of zero pressure. The minimum conductivity is Cahill's estimate of what vibrations alone would carry in the same solid fully disordered, at high temperature, and isn't the crystal's.", "An elastically stable crystal can still have unstable vibrations.", "The remaining notes are on the crystal's structure and ground state.", "In a chromate or an alkali metal's vanadate, the gap in r²SCAN can be too wide, as four were by 15 to 23% in our tests."], "values": {"bulk_modulus_GPa": 104, "shear_modulus_GPa": 60.6, "young_modulus_GPa": 152, "poisson_ratio": 0.26, "elastically_stable": true, "elastic_constants_GPa": {"C11": 223, "C12": 50.7, "C13": 37.9, "C22": 202, "C23": 75.4, "C33": 189, "C44": 63.2, "C55": 45.8, "C66": 52.3}, "density_g_per_cm3": 3.24, "hydrostatic_bulk_modulus_GPa": 104, "bulk_modulus_bounds_GPa": [104, 105], "shear_modulus_bounds_GPa": [59.1, 62.2], "universal_anisotropy_index": 0.27, "bulk_over_shear_modulus": 1.72, "young_moduli_along_x_y_z_GPa": [208, 165, 159], "linear_compressibilities_along_x_y_z_per_TPa": [3.24, 2.83, 3.52], "longitudinal_sound_speed_km_per_s": 7.56, "transverse_sound_speed_km_per_s": 4.33, "mean_sound_speed_km_per_s": 4.81, "debye_temperature_K": 649, "minimum_lattice_thermal_conductivity_W_per_m_K": 1.9}, "structure": {"cell": {"a": 5.624, "b": 8.571, "c": 6.216}, "sites": [["Li", "4c", 0, 0.3376, 0.25], ["Mg", "4a", 0, 0, 0], ["V", "4c", 0, 0.6455, 0.25], ["O", "8f", 0, 0.241, 0.5298], ["O", "8g", 0.2448, 0.5199, 0.25]], "relaxed_in": "r²SCAN", "starting_structure": "a measured one from the Crystallography Open Database"}, "ground_state": {"method": "r²SCAN", "program": "dft", "energy_above_hull_meV_per_atom": 0, "magnetic_order": "none"}, "run_times": {"this_property": ["r²SCAN relaxation in a fixed cell for the elastic constants, 6 runs (14 atoms, 128 k-points): from 11 s to 18 s (both of those: 5 steps) on 16 vCPUs (AMD EPYC), summing to 87 s."]}}